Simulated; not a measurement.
{"series": "Adsorption of NH3 on rutile SnO₂(110), beyond DFT", "what_changes": "how the surface is ended", "about": "These values are gathered from the members' own records, and the series may have further members that aren't given here. A pair of members is compared in the methods that have both. The methods disagree on it if two put it in opposite orders, each by more than any stated margin, and it's otherwise too close to tell if one is within that margin. Signs are counted likewise. A percentage is null where the mean size is within the margin. Agreement between methods doesn't show that they're right.", "quantities": [{"quantity": "adsorption energy, in eV", "methods_and_checks": ["Plane-wave PAW DFT, with one adsorbate in a periodic slab's cell. A learned potential proposed the poses, r²SCAN+rVV10 relaxed the best, and the other functionals took its lowest structure, which they relaxed again on metals and left as it was elsewhere, so another form may be lower in them. Each value is for the lowest structure found in which the adsorbate stays whole, counted from the clean slab and the free adsorbate, and is negative for binding. A member that reacted in every start, or in effect in its lowest structure, is missing. Reactions weren't searched for and no barrier was calculated, so a member with no remark on a lower product may be only metastable too. Members can also differ in their cell, as each one's coverage shows, and unlike surfaces in their slab's thickness and in how fully they're ended. The methods beyond DFT are single points on r²SCAN+rVV10's structures. The RPA takes the whole slab and PBEsol's orbitals, and rSE adds renormalised single excitations. A CCSD(T)-corrected value is RPA+rSE's on the slab, or failing that r²SCAN+rVV10's, plus CCSD(T)'s difference from it on a capped cluster."], "members": [{"member": "bare rutile SnO₂(110)", "note": "0.8 per nm²; N bonded to the surface's Sn at 2.22 Å, hydrogen-bonded; in RPA+rSE its class passed our check against measurements", "RPA+rSE": -1.76, "RPA": -1.83, "r²SCAN+rVV10": -1.98, "rev-vdW-DF2": -1.74, "RPBE-D3": -1.58, "HSE06-D3": -1.96, "ωB97M-V": -2.01}, {"member": "fluorinated rutile SnO₂(110), with 4.7 terminal F and 4.7 bridging F per nm²", "note": "0.8 per nm²; N bonded to the surface's Sn at 2.26 Å, hydrogen-bonded; in r²SCAN+rVV10 its class is unchecked against measurements; in RPA+rSE its class is unchecked against measurements", "RPA+rSE": -1.19, "RPA": -1.1, "r²SCAN+rVV10": -1.24, "rev-vdW-DF2": -1.08, "RPBE-D3": -0.89, "HSE06-D3": -1.17, "ωB97M-V": -1.21}, {"member": "hydroxylated rutile SnO₂(110), with 4.7 terminal OH and 4.7 bridging OH per nm²", "note": "0.8 per nm²; hydrogen-bonded; the search also met a lower product of a reaction, at -0.68 eV in r²SCAN+rVV10; in r²SCAN+rVV10 its class is unchecked against measurements; in RPA+rSE its class is unchecked against measurements", "RPA+rSE": -0.57, "RPA": -0.44, "r²SCAN+rVV10": -0.59, "rev-vdW-DF2": -0.58, "RPBE-D3": -0.53, "HSE06-D3": -0.58, "ωB97M-V": -0.51}], "agreement": {"margin": 0.05, "all methods": {"on_each_member's_sign": {"agree": 3, "disagree": 0}, "on_each_pair's_order": {"agree": 3, "disagree": 0}}, "RPA against RPA+rSE": {"on_each_member's_sign": {"agree": 3, "disagree": 0}, "on_each_pair's_order": {"agree": 3, "disagree": 0}, "mean_difference": 0.05, "mean_absolute_difference_as_percent_of_the_mean_size": 8.2, "mean_absolute_difference_in_changes_between_members_as_percent_of_their_mean_size": 16.8}, "r²SCAN+rVV10 against RPA+rSE": {"on_each_member's_sign": {"agree": 3, "disagree": 0}, "on_each_pair's_order": {"agree": 3, "disagree": 0}, "mean_difference": -0.0967, "mean_absolute_difference_as_percent_of_the_mean_size": 8.2, "mean_absolute_difference_in_changes_between_members_as_percent_of_their_mean_size": 16.8}, "rev-vdW-DF2 against RPA+rSE": {"on_each_member's_sign": {"agree": 3, "disagree": 0}, "on_each_pair's_order": {"agree": 3, "disagree": 0}, "mean_difference": 0.04, "mean_absolute_difference_as_percent_of_the_mean_size": 4.0, "mean_absolute_difference_in_changes_between_members_as_percent_of_their_mean_size": 10.1}, "RPBE-D3 against RPA+rSE": {"on_each_member's_sign": {"agree": 3, "disagree": 0}, "on_each_pair's_order": {"agree": 3, "disagree": 0}, "mean_difference": 0.173, "mean_absolute_difference_as_percent_of_the_mean_size": 14.8, "mean_absolute_difference_in_changes_between_members_as_percent_of_their_mean_size": 21.8}, "HSE06-D3 against RPA+rSE": {"on_each_member's_sign": {"agree": 3, "disagree": 0}, "on_each_pair's_order": {"agree": 3, "disagree": 0}, "mean_difference": -0.0633, "mean_absolute_difference_as_percent_of_the_mean_size": 6.5, "mean_absolute_difference_in_changes_between_members_as_percent_of_their_mean_size": 18.5}, "ωB97M-V against RPA+rSE": {"on_each_member's_sign": {"agree": 3, "disagree": 0}, "on_each_pair's_order": {"agree": 3, "disagree": 0}, "mean_difference": -0.07, "mean_absolute_difference_as_percent_of_the_mean_size": 9.4, "mean_absolute_difference_in_changes_between_members_as_percent_of_their_mean_size": 26.1}}}]}